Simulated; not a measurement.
{"series": "A vacancy of O (3-fold in the interior), in a stack of monoclinic HfO₂(001) between TaC(001) electrodes, by its depth", "what_changes": "its depth", "about": "These values are gathered from the members' own records, and the series may have further members that aren't given here. A pair of members is compared in the methods that have both. The methods disagree on it if two put it in opposite orders, each by more than any stated margin, and it's otherwise too close to tell if one is within that margin. Signs are counted likewise. A percentage is null where the mean size is within the margin. Agreement between methods doesn't show that they're right.", "quantities": [{"quantity": "the formation energy at the electrode's Fermi level, with atoms from their elements, in eV", "methods_and_checks": ["Plane-wave PAW DFT, with waves that fade out about a cutoff of 510 eV and end at 561, a shifted 2×2×1 k-mesh and 0.2 eV of Gaussian smearing, extrapolated to none. The meta-GGA r²SCAN relaxed all the atoms, and so did the screened hybrid HSE06 for a defect that was put over 3.5 Å into the oxide. The other values, with the meta-GGA LAK's and the GGA PBEsol's, are single points on r²SCAN's structures. Each functional's last run had a search for lower electronic states, and a free spin unless a note says otherwise. A hybrid gives the oxide the widest gap of these, and is the least suited to the metal. Against 10 measured barriers for electrons, in stacks with stoichiometric interfaces, HSE06 was 1.34 eV off on average (42% of their size), mostly too low. That failed our check, as it did no better between like cases than predicting no change. Against 8 measured barriers for electrons, in stacks with oxidised interfaces, HSE06 was 0.80 eV off on average (25% of their size), mostly too low. That failed our check, as it did no better between like cases than predicting no change. A defect's shift of the barrier had the measured sign in 9 of 9 cases in HSE06, as a median over sites, though 7 of those medians were under 0.1 eV. No formation energy or size of a shift was checked. The cell is neutral, so any charge on the defect comes from the electrodes, whose Fermi level sets it. Every value is for this cell's 7.5 × 10¹³ defects per cm², with no correction to a lone defect. Inside the oxide that density favours smaller charges, lowers a positive defect's levels and raises a negative one's. No value has vibrations or temperature. The electrode has drawn O outwards, so that the oxide's outer layers are rebuilt and have O vacancies of their own. "], "members": [{"member": "2.1 Å from the electrode's outer plane at interface 1, where O133 had two Hf and one Ta", "note": "In r²SCAN Hf142 has left its site, 2.5 Å from the electrode's outer plane at interface 1, for a place 2.1 Å away and 2.4 Å from the electrode's outer plane at interface 1. So the values are of the defect together with that rearrangement.", "HSE06": 4.84, "LAK": 5.21, "r²SCAN": 5.14, "PBEsol": 4.77}, {"member": "4.6 Å from the electrode's outer plane at interface 1, in the monoclinic HfO₂, where O163 had three Hf", "note": "Its charge state is 0 in HSE06, LAK and r²SCAN.", "HSE06": 6.4, "LAK": 6.51, "r²SCAN": 6.67}, {"member": "6.3 Å from the electrode's outer plane at interface 1, in the monoclinic HfO₂, where O182 had three Hf", "note": "Its charge state is 0 in HSE06, LAK and r²SCAN.", "HSE06": 6.18, "LAK": 6.32, "r²SCAN": 6.43}, {"member": "9.0 Å from the electrode's outer plane at interface 1, in the monoclinic HfO₂, where O214 had three Hf", "note": "Its charge state is 0 in HSE06, LAK and r²SCAN.", "HSE06": 6.46, "LAK": 6.68, "r²SCAN": 6.74}, {"member": "6.3 Å from the electrode's outer plane at interface 2, in the monoclinic HfO₂, where O256 had three Hf", "note": "Its charge state is 0 in HSE06, LAK and r²SCAN.", "HSE06": 6.21, "LAK": 6.4, "r²SCAN": 6.48}, {"member": "4.7 Å from the electrode's outer plane at interface 2, in the monoclinic HfO₂, where O280 had three Hf", "note": "Its charge state is +1 in HSE06, LAK and r²SCAN. ", "HSE06": 5.78, "LAK": 5.9, "r²SCAN": 6.0}, {"member": "2.1 Å from the electrode's outer plane at interface 2, where O310 had two Hf and one Ta", "note": "In r²SCAN C4 has left its site, in the electrode's outer plane at interface 2, for a place 3.9 Å away and 1.5 Å from the electrode's outer plane at interface 2. So the values are of the defect together with that rearrangement. The barrier's shift is this form's, and not the defect's in general. In r²SCAN another form, in which no atom has left its site, is 0.97 eV higher, and at this cell's density shifts it by −0.04 eV instead of +0.06.", "HSE06": 4.43, "LAK": 4.94, "r²SCAN": 4.84, "PBEsol": 4.38}], "agreement": {"margin": 0.05, "all methods": {"on_each_member's_sign": {"agree": 7, "disagree": 0}, "on_each_pair's_order": {"agree": 20, "disagree": 0, "too_close_to_tell": 1}}, "LAK against HSE06": {"on_each_member's_sign": {"agree": 7, "disagree": 0}, "on_each_pair's_order": {"agree": 20, "disagree": 0, "too_close_to_tell": 1}, "mean_difference": 0.237, "mean_absolute_difference_as_percent_of_the_mean_size": 4.1, "mean_absolute_difference_in_changes_between_members_as_percent_of_their_mean_size": 18.5}, "r²SCAN against HSE06": {"on_each_member's_sign": {"agree": 7, "disagree": 0}, "on_each_pair's_order": {"agree": 20, "disagree": 0, "too_close_to_tell": 1}, "mean_difference": 0.286, "mean_absolute_difference_as_percent_of_the_mean_size": 5.0, "mean_absolute_difference_in_changes_between_members_as_percent_of_their_mean_size": 7.1}, "PBEsol against HSE06": {"on_each_member's_sign": {"agree": 2, "disagree": 0}, "on_each_pair's_order": {"agree": 1, "disagree": 0}, "mean_difference": -0.06, "mean_absolute_difference_as_percent_of_the_mean_size": 1.3, "mean_absolute_difference_in_changes_between_members_as_percent_of_their_mean_size": 4.9}}}, {"quantity": "the shift of the electron barrier at the nearer interface, in eV", "methods_and_checks": ["Plane-wave PAW DFT, with waves that fade out about a cutoff of 510 eV and end at 561, a shifted 2×2×1 k-mesh and 0.2 eV of Gaussian smearing, extrapolated to none. The meta-GGA r²SCAN relaxed all the atoms, and so did the screened hybrid HSE06 for a defect that was put over 3.5 Å into the oxide. The other values, with the meta-GGA LAK's and the GGA PBEsol's, are single points on r²SCAN's structures. Each functional's last run had a search for lower electronic states, and a free spin unless a note says otherwise. A hybrid gives the oxide the widest gap of these, and is the least suited to the metal. Against 10 measured barriers for electrons, in stacks with stoichiometric interfaces, HSE06 was 1.34 eV off on average (42% of their size), mostly too low. That failed our check, as it did no better between like cases than predicting no change. Against 8 measured barriers for electrons, in stacks with oxidised interfaces, HSE06 was 0.80 eV off on average (25% of their size), mostly too low. That failed our check, as it did no better between like cases than predicting no change. A defect's shift of the barrier had the measured sign in 9 of 9 cases in HSE06, as a median over sites, though 7 of those medians were under 0.1 eV. No formation energy or size of a shift was checked. The cell is neutral, so any charge on the defect comes from the electrodes, whose Fermi level sets it. Every value is for this cell's 7.5 × 10¹³ defects per cm², with no correction to a lone defect. Inside the oxide that density favours smaller charges, lowers a positive defect's levels and raises a negative one's. No value has vibrations or temperature. The electrode has drawn O outwards, so that the oxide's outer layers are rebuilt and have O vacancies of their own. "], "members": [{"member": "2.1 Å from the electrode's outer plane at interface 1, where O133 had two Hf and one Ta", "note": "In r²SCAN Hf142 has left its site, 2.5 Å from the electrode's outer plane at interface 1, for a place 2.1 Å away and 2.4 Å from the electrode's outer plane at interface 1. So the values are of the defect together with that rearrangement.", "HSE06": 0.0, "LAK": -0.01, "r²SCAN": -0.02, "PBEsol": -0.03}, {"member": "2.1 Å from the electrode's outer plane at interface 2, where O310 had two Hf and one Ta", "note": "In r²SCAN C4 has left its site, in the electrode's outer plane at interface 2, for a place 3.9 Å away and 1.5 Å from the electrode's outer plane at interface 2. So the values are of the defect together with that rearrangement. The barrier's shift is this form's, and not the defect's in general. In r²SCAN another form, in which no atom has left its site, is 0.97 eV higher, and at this cell's density shifts it by −0.04 eV instead of +0.06.", "HSE06": 0.05, "LAK": 0.05, "r²SCAN": 0.06, "PBEsol": 0.07}], "agreement": {"margin": 0.02, "all methods": {"on_each_member's_sign": {"agree": 1, "disagree": 0, "too_close_to_tell": 1}, "on_each_pair's_order": {"agree": 1, "disagree": 0}}, "LAK against HSE06": {"on_each_member's_sign": {"agree": 1, "disagree": 0, "too_close_to_tell": 1}, "on_each_pair's_order": {"agree": 1, "disagree": 0}, "mean_difference": -0.005, "mean_absolute_difference_as_percent_of_the_mean_size": 20.0, "mean_absolute_difference_in_changes_between_members_as_percent_of_their_mean_size": 20.0}, "r²SCAN against HSE06": {"on_each_member's_sign": {"agree": 1, "disagree": 0, "too_close_to_tell": 1}, "on_each_pair's_order": {"agree": 1, "disagree": 0}, "mean_difference": -0.005, "mean_absolute_difference_as_percent_of_the_mean_size": 60.0, "mean_absolute_difference_in_changes_between_members_as_percent_of_their_mean_size": 60.0}, "PBEsol against HSE06": {"on_each_member's_sign": {"agree": 1, "disagree": 0, "too_close_to_tell": 1}, "on_each_pair's_order": {"agree": 1, "disagree": 0}, "mean_difference": -0.005, "mean_absolute_difference_as_percent_of_the_mean_size": 100.0, "mean_absolute_difference_in_changes_between_members_as_percent_of_their_mean_size": 100.0}}}]}